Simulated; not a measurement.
{"formula": "DyTaO4", "space_group": "P2/c", "property": "refractive index and optical absorption", "method": {"name": "r²SCAN by independent particles, moved to HSE06's gap, without excitons, local fields, phonons or spin–orbit coupling", "program": "our DFT code"}, "notes": ["The 4f electrons of Dy are held in the core, so every transition from or to them is missing, and the real crystal can absorb light below these onsets.", "Spin–orbit coupling, which is left out, narrows the band gap by an estimated 0.06 eV, but hardly changes the least direct one.", "The onsets share the error of HSE06's gap. In our tests on 35 oxides of early transition metals to which it gave over 4 eV, HSE06's gap was always wider than the measured one, mostly an edge of absorption, by 1.0 eV on average.", "Coordinates of k are in the reciprocal axes of the conventional cell.", "The remaining notes are on the crystal's structure and ground state.", "Dy is calculated as trivalent, with its 4f electrons held in the core, so their moment and levels are left out. Its PAW file is pslibrary's, regenerated with an added f projector that was set by agreement with VASP.", "The gap in r²SCAN is usually too narrow, but the 4f levels that are left out, above all Pr's and Tb's, can really lie inside a wide gap, and make the real one narrower still.", "The ground state's values with spin–orbit coupling are our DFT code's without it, plus the changes that VASP finds in r²SCAN, since our DFT code can't add it with our PAW files that hold 4f electrons in the core."], "values": {"refractive_index_at_long_wavelengths": 2.04, "electronic_permittivity": 4.16, "refractive_index_at_589_nm": 2.07, "refractive_index_at_589_nm_by_polarisation": {"at 15° from c": 2.02, "along b": 2.05, "at 21° from a": 2.14}, "birefringence_at_long_wavelengths": 0.112, "birefringence_at_589_nm": 0.122, "abbe_number": 44, "onset_of_direct_absorption_at_1_per_μm_eV": 6.12, "onset_above_band_gap_eV": 0.44, "onset_of_direct_absorption_at_10_per_μm_eV": 6.35, "direct_absorption_at_589_nm_per_μm": 0, "efficiency_of_an_ideal_solar_cell_0.5_μm_thick_by_direct_absorption_percent": 0.0}, "structure": {"cell": {"a": 5.111, "b": 5.439, "c": 5.303, "beta": 96.5}, "sites": [["Dy", "2e", 0, 0.2351, 0.25], ["Ta", "2f", 0.5, 0.6958, 0.25], ["O", "4g", 0.2512, 0.0822, 0.599], ["O", "4g", 0.2673, 0.438, 0.9904]], "relaxed_in": "r²SCAN", "starting_structure": "a calculated one from the Materials Project"}, "measured": ["The measured electronic permittivity is 4.66, at room temperature, by infrared reflectivity, on a polycrystal (Dias et al., Journal of Alloys and Compounds, 2017)."], "ground_state": {"method": "r²SCAN", "program": "our DFT code", "energy_above_hull_meV_per_atom": 0, "magnetic_order_without_4f_moments": "none"}, "notes_on_the_results": {"notes": ["Every transition is moved up by 1.14 eV, which makes the least direct gap 6.12 eV, as in HSE06. The band gap in HSE06 is 5.69 eV, and without phonons nothing is absorbed between the two.", "The transition across r²SCAN's least direct gap, at a point near k = (0.27, 0.3, 0.29), is weak: its Kane energy 2|p|²/m is 0.10 eV, as a mean over polarisations. The first transition at that point whose mean Kane energy is 1 eV or more lies 0.97 eV higher.", "Some polarisation reaches 1 per μm at 6.12 eV, and at 6.27 eV all of them do, a spread of 0.16 eV. The first polarisation lies at 39° from a and the last at 40° from c, 84° apart.", "Up to 13 eV, the mean ε₂, smoothed, has peaks of 5.8 at 7.1 eV and 5.9 at 11.2 eV."], "on_the_method": {"known_error": "We have no test with 4f electrons held in the core, and in our tests on 54 other crystals with direct gaps over 1.2 eV, it missed the refractive index measured below the gap by 3% on average."}}, "run_times": {"this_property": ["Our DFT code, HSE06 single point with band energies (12 atoms, 40 k-points, bands at 8 k-points): 75 s on 16 vCPUs (AMD EPYC).", "Our DFT code, r²SCAN single point with independent-particle optics, 2 runs (12 atoms, 126 k-points): 15 s (1 k-point for the optics, 42 empty bands) and 2.8 min (54 empty bands) on 4 vCPUs (AMD EPYC).", "Together these used 32 vCPU-minutes."]}}